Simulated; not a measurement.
{"formula": "TbFe2Al10", "space_group": "Cmcm", "property": "orbital make-up of the electronic states", "method": {"name": "r²SCAN, with Löwdin's projections of the states", "program": "our DFT code", "known_error": "In our tests on 61 crystals, our DFT code and VASP agreed within 0.05 eV on a centre and 1 point on a share nine times in ten, but another choice of orbitals often changes a share by 10 to 60% of itself, and typically moves a centre by 0.1 eV, or by 0.3 for an early metal's d and 0.7 for a metal's p."}, "notes": ["Our DFT code projects the states on free atoms' orbitals, made orthogonal by Löwdin's method, and our own script averages over energy, so counts and shares are approximate.", "A shell's centre is the mean energy of the middle 80% of its filled states, over all its element's atoms, and its marks are the means around their 10% and 90% points. Its count includes its share of the bonds, so a formally empty shell has one too.", "Energies are from the Fermi level, and states are counted down to −12 eV, or −17 for Tb 5d and Al 3p. A shell may have gaps between its marks, so its centre is a mean and needn't be a level. Weight in a distant band can pull a mark far out, and the centre too.", "Densities of states are of both spins, and are converged to about 5%, except beside narrow peaks and in dips. Those at the Fermi level are averaged over about 0.1 eV, so beside a steep edge they take in its tail.", "The rest of the states lies in shells that aren't named, such as most elements' outer s, or in no orbital, as between the atoms. Most metals' empty p shells aren't projected on, so their neighbours' counts and shares take in part of that weight.", "The d shell of Tb is wide enough to take in part of the neighbours' states, so its weight in the filled states and at the Fermi level can be too high.", "The remaining notes are on the crystal's structure and ground state.", "Tb is calculated as trivalent, with its 4f electrons held in the core, so their moment and levels are left out. Its PAW file is pslibrary's, regenerated with an added f projector that was set by agreement with VASP."], "caution": "The crystal's structure or ground state is in some doubt; see the notes after the results.", "values": {"filled_shells": {"Tb 5d": {"electrons_per_atom": 2.4, "centre_eV": -2.66, "lower_mark_eV": -6.3, "upper_mark_eV": -0.5}, "Fe 3d": {"electrons_per_atom": 7.2, "centre_eV": -1.58, "lower_mark_eV": -3.4, "upper_mark_eV": -0.4}, "Al 3p": {"electrons_per_atom": 2.2, "centre_eV": -4.02, "lower_mark_eV": -8.3, "upper_mark_eV": -0.9}}, "states_at_the_fermi_level_per_eV_per_atom": 0.28, "mean_states_per_eV_per_atom_in_ranges_from_the_fermi_level": {"−1.5 to 0 eV": 0.67, "−0.3 to 0 eV": 0.46, "0 to 0.3 eV": 0.21, "0 to 1.5 eV": 0.36}, "shares_at_the_fermi_level_percent": {"Al 3p": 38, "Fe 3d": 37, "Tb 5d": 9, "the rest": 15}, "states_at_the_fermi_level_per_eV_per_atom_of_its_element": {"Tb 5d": 0.34, "Fe 3d": 0.69, "Al 3p": 0.14}}, "structure": {"cell": {"a": 8.882, "b": 10.088, "c": 8.915}, "sites": [["Tb", "4c", 0, 0.1247, 0.25], ["Fe", "8d", 0.25, 0.25, 0], ["Al", "8e", 0.2275, 0, 0], ["Al", "8f", 0, 0.1598, 0.5973], ["Al", "8f", 0, 0.3756, 0.0509], ["Al", "8g", 0.1505, 0.6287, 0.25], ["Al", "8g", 0.2282, 0.3603, 0.25]], "relaxed_in": "r²SCAN", "starting_structure": "a calculated one from the Materials Project"}, "ground_state": {"method": "r²SCAN", "program": "our DFT code", "energy_above_hull_meV_per_atom": 0, "magnetic_order_without_4f_moments": "antiferromagnetic"}, "notes_on_the_results": {"notes": ["Within 1.5 eV of the Fermi level the density of states, per eV and atom and averaged over about 0.1 eV, is highest (1.00) at −1.25 eV. It stays above half of that from −2.48 to −0.18 eV, which reaches beyond those 1.5 eV. Within 1.5 eV of the Fermi level it is lowest (0.20) at +0.15 eV.", "The remaining notes are on the crystal's structure and ground state.", "Only some starts reach its moments, and DFT often gives such a metal moments that the real one lacks, so this one's may not be real."]}, "run_times": {"this_property": ["Our DFT code, r²SCAN single point with density of states (52 atoms, 4×4×4 k-mesh, 448-point k-mesh for the density of states, spin-polarised): 7.9 min on 16 vCPUs (AMD EPYC)."]}}